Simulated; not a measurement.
{"formula": "AlB2", "space_group": "P6/mmm", "property": "phonon-limited electrical resistivity", "method": {"name": "Harmonic phonons and their coupling to the electrons by linear response in r²SCAN, without spin–orbit coupling, and then the Boltzmann equation, whose result our own script scales to the converged plasma energy", "program": "dft", "known_error": "In our tests it gave 0.35 to 1.6 times the measured resistivities of 37 compounds, and typically 0.85 times."}, "notes": ["The mesh of phonons stands for a supercell 12 Å wide. The electrons' smearing of 0.4 eV, with which the phonons were calculated, can hide a weak charge-density wave. For the sums over the Fermi surface, the phonons and their coupling were interpolated onto a much denser mesh.", "The resistivity that is given without an axis is the inverse of the conductivity's mean over directions, the mean free path is a mean too, and the plasma energy a root mean square.", "In our tests on 20 superconductors, λ in r²SCAN was typically 1.5 times the value inferred from experiment."], "caution": "Some of these results are doubtful; see the notes after them.", "structure": {"cell": {"a": 2.993, "c": 3.269}, "sites": [["Al", "1a", 0, 0, 0], ["B", "2d", "1/3", "2/3", 0.5]], "relaxed_in": "r²SCAN", "starting_structure": "a calculated one from the Materials Project"}, "values": {"resistivity_300K_microohm_cm": 4.0, "resistivity_by_axis_300K_microohm_cm": {"a": 4.2, "c": 3.5}, "resistivity_rise_300K_percent_per_K": 0.55, "resistivity_77K_microohm_cm": 0.12, "resistivity_of_8nm_wire_along_best_of_three_axes_300K_microohm_cm": 13, "current_weighted_mean_free_path_300K_nm": 27, "drude_lifetime_300K_fs": 15, "electronic_thermal_conductivity_by_wiedemann_franz_300K_W_per_m_K": 180, "plasma_energy_eV": 9.2, "plasma_energy_by_axis_eV": {"a": 8.4, "c": 10}, "root_mean_square_fermi_speed_1e6_m_per_s": 1.53, "states_of_both_spins_at_fermi_level_per_eV_per_atom": 0.12, "electron_phonon_coupling_lambda": 0.48, "transport_electron_phonon_coupling": 0.46, "phonon_energy_below_which_half_of_the_transport_coupling_lies_meV": 55, "phonon_energy_below_which_half_of_the_resistivity_at_77K_lies_meV": 27}, "ground_state": {"method": "r²SCAN", "program": "dft", "energy_above_hull_meV_per_atom": 18, "magnetic_order": "none"}, "notes_on_the_results": {"notes": ["In μΩ cm, the resistivity is 1207 times the transport coupling, λ_tr, over the square of the plasma energy in eV, times 0.68 for how fully 300 K excites the phonons, and times 0.89 for the rest: the current favours the states that scatter least, and the bands change within kT of the Fermi level. The rise with temperature and the value at 77 K are by Ziman's formula, which at 77 K lay 10 to 80% above the full Boltzmann equation in our tests.", "The wire is a square one along c, the best of three directions at right angles, whose walls scatter every electron diffusely. Wires in other directions may differ: in our two tests on cubic metals, they gave up to 7% more in NiAl, and about twice as much in ReO₃.", "The mean free path isn't scaled to the converged plasma energy, and its convergence with the mesh for the Fermi surface wasn't checked. With an eighth of the points on the mesh for the Fermi surface, the resistivity comes out within 1%, and the wire's differs by 1%. The full mesh's density of states is within 3% of the converged one. The phonons' own mesh wasn't refined."]}, "run_times": {"this_property": ["r²SCAN single point (3 atoms, 448 k-points): 4 s on 4 vCPUs (Intel Xeon 6975P-C).", "r²SCAN relaxation, 2 runs (3 atoms): 11 s (1,764 k-points, 5 steps) and 24 s (9,680 k-points, 6 steps) on 4 vCPUs (Intel Xeon).", "r²SCAN DFPT electron–phonon coupling with its ground state, Boltzmann resistivity and Eliashberg equations (3 atoms, 12×12×12 k-mesh, 4×4×4 q-mesh, 32×32×32 fine k- and q-mesh): 5.5 min on 16 vCPUs (AMD EPYC).", "Together these used 90 vCPU-minutes."]}}